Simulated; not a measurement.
{"formula": "C7H16ClN3SSn", "space_group": "P-1", "property": "Mössbauer parameters", "of": {"nucleus": "119Sn"}, "method": {"name": "r²SCAN+rVV10", "program": "dft", "known_error": "In our tests its isomer shifts missed 27 measured ones by 0.12 mm/s on average, and its splittings were typically a quarter off, and too large for tin(II)."}, "notes": ["The parameters are for atoms at rest. Velocities are for the γ ray of 23.87 keV. The splitting has the sign of eQVzz, for the excited level's tabulated quadrupole moment Q of −132 mb (Stone, IAEA, INDC(NDS)-0833, 2021).", "The isomer shift is against CaSnO₃ or SnO₂, from the density at the nucleus by a straight line that is fitted to the measured shifts of 27 sites. How well it ranks similar crystals hasn't been tested.", "Spin–orbit coupling is left out, which can move the gradients at and beside Sn. In our tests it moved some heavy elements' by next to nothing, and Bi's in Bi₂Se₃ by over half.", "The remaining notes are on the crystal's structure and ground state.", "In a crystal of molecules, the gap in r²SCAN+rVV10 was typically 35 to 45% narrower than by G₀W₀ in our tests."], "structure": {"cell": {"a": 7.473, "b": 7.479, "c": 12.469, "alpha": 92.15, "beta": 100.39, "gamma": 119.47}, "sites": [["N", "2i", 0.1823, 0.3492, 0.045], ["N", "2i", 0.292, 0.5302, 0.9048], ["N", "2i", 0.3086, 0.5239, 0.7972], ["H", "2i", 0.0622, 0.6136, 0.4163], ["H", "2i", 0.1119, 0.2103, 0.072], ["H", "2i", 0.2338, 0.8889, 0.4446], ["H", "2i", 0.1515, 0.6101, 0.0737], ["H", "2i", 0.1785, 0.4865, 0.1901], ["H", "2i", 0.1862, 0.7492, 0.3131], ["H", "2i", 0.3734, 0.821, 0.6167], ["H", "2i", 0.3273, 0.5666, 0.593], ["H", "2i", 0.3686, 0.2206, 0.5375], ["H", "2i", 0.3954, 0.9422, 0.8522], ["H", "2i", 0.4014, 0.6449, 0.1342], ["H", "2i", 0.3668, -0.0257, 0.1925], ["H", "2i", 0.4603, 0.1485, 0.6611], ["H", "2i", 0.584, 0.8876, 0.9228], ["H", "2i", 0.5436, 0.4149, 0.6528], ["H", "2i", 0.4115, 0.2223, 0.3584], ["Sn", "2i", 0.1422, 0.2027, 0.6836], ["C", "2i", 0.1181, 0.7585, 0.3818], ["C", "2i", 0.2116, 0.3526, 0.9419], ["C", "2i", 0.2316, 0.5337, 0.1147], ["C", "2i", 0.4105, 0.7022, 0.7647], ["C", "2i", 0.4242, 0.7144, 0.6475], ["C", "2i", 0.4144, 0.2555, 0.627], ["C", "2i", 0.5137, 0.901, 0.8412], ["S", "2i", 0.1338, 0.1081, 0.8702], ["Cl", "2i", 0.0379, 0.1898, 0.3745]], "relaxed_in": "r²SCAN+rVV10", "starting_structure": "a measured one from the Crystallography Open Database"}, "values": {"sites": {"Sn": {"isomer_shift_mm_per_s": 1.36, "quadrupole_splitting_mm_per_s": 3.17, "Vzz_1e21_V_per_m2": -36.2, "asymmetry": 0.6, "Vzz_axis": "along a"}}}, "ground_state": {"method": "r²SCAN+rVV10", "program": "dft", "energy_above_hull_meV_per_atom": 181, "magnetic_order": "none"}, "notes_on_the_results": {"notes": ["By Löwdin's projections, Sn's valence shell holds 1.10 s and 1.78 p electrons, of which the p orbital along the axis of Vzz holds 0.68 electrons, and the two across it 0.55 each on average. These counts move charge from anions to cations, so they compare only between sites with like neighbours, and to about 0.03 electron. In our tests an imbalance of under 0.2 electron followed the gradient poorly. In a few test crystals an s electron was worth about +3.6 mm/s of shift, and a p electron −0.4.", "The remaining notes are on the crystal's structure and ground state.", "Its volume ends 9% smaller than in the measured structure from which it began. The calculation leaves out thermal and zero-point expansion."]}, "run_times": {"this_property": ["r²SCAN+rVV10 single point with electric field gradients (58 atoms, 75 k-points): 25 s on 16 vCPUs (Intel Xeon).", "r²SCAN+rVV10 single point (58 atoms, 75 k-points): 20 s on 16 vCPUs (AMD EPYC).", "Together these used 12 vCPU-minutes."]}}